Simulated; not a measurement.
{"formula": "Ba2ScNpO6", "space_group": "Fm-3m", "property": "orbital make-up of the electronic states", "method": {"name": "r²SCAN+U (U = 1 eV on Np), with Löwdin's projections of the states", "program": "dft", "known_error": "We haven't tested it with a U on an f shell, and without a U another choice of orbitals often changes a share by 10 to 60% of itself, and typically moves a centre by 0.1 eV, or by 0.3 for an early metal's d and 0.7 for a metal's p."}, "notes": ["The DFT code projects the states on free atoms' orbitals, made orthogonal by Löwdin's method, and our own script averages over energy, so counts and shares are approximate.", "A shell's centre is the mean energy of the middle 80% of its filled states, over all its element's atoms, and its marks are the means around their 10% and 90% points. Its count includes its share of the bonds, so a formally empty shell has one too.", "What a shell has below the lowest energy that is counted, as in the 2s bands of N, O and F, is left out, so its count can be short.", "Energies are from the valence-band top, and states are counted down to −12 eV, or −17 for Ba 5p. A shell may have gaps between its marks, so its centre is a mean and needn't be a level. Weight in a distant band can pull a mark far out, and the centre too.", "The U lowers the filled states of the shell that it acts on and raises the empty ones, so these figures depend on its size.", "In reality the 5f states of Np are much changed by spin–orbit coupling and by correlation, which are left out, so their figures are only a rough guide.", "The shares of the highest filled and the lowest empty state are means over any states that are degenerate with them. Those within 0.3 eV can differ, since a flatter band nearby can outweigh that state.", "The rest of the states lies in shells that aren't named, such as most elements' outer s, or in no orbital, as between the atoms. Most metals' empty p shells aren't projected on, so their neighbours' counts and shares take in part of that weight.", "The empty d shell of Ba is projected on for the shares, and not for the counts.", "The d shells of Ba, Sc and Np are wide enough to take in part of the neighbours' states, so their weight in the filled states can be too high.", "These states are calculated without spin–orbit coupling, which would split Ba 5p.", "The remaining notes are on the crystal's structure and ground state.", "The ground state's moments on neptunium are the spins alone, without the orbital moments that spin–orbit coupling brings. The real moments on neptunium, and their order, may be quite different, or they may vanish.", "With spin–orbit coupling a gap in r²SCAN+U is usually too narrow, so it needn't be nearer the real one than the gap without.", "r²SCAN+U can choose the wrong magnetic order, or give one to a crystal that really has none."], "caution": "The crystal's structure or ground state is in some doubt; see the notes after the results.", "values": {"filled_shells": {"Ba 5p": {"electrons_per_atom": 5.9, "centre_eV": -12.32, "lower_mark_eV": -12.5, "upper_mark_eV": -11.7}, "Sc 3d": {"electrons_per_atom": 1.2, "centre_eV": -3.72, "lower_mark_eV": -4.7, "upper_mark_eV": -2.5}, "Np 6d": {"electrons_per_atom": 1.6, "centre_eV": -4.09, "lower_mark_eV": -4.8, "upper_mark_eV": -3.3}, "Np 5f": {"electrons_per_atom": 3.6, "centre_eV": -1.94, "lower_mark_eV": -3.5, "upper_mark_eV": -0.2}, "O 2p": {"electrons_per_atom": 4.9, "centre_eV": -3.15, "lower_mark_eV": -4.5, "upper_mark_eV": -1.8}}, "shares_within_0.3_eV_of_the_valence_band_top_percent": {"Np 5f": 75, "O 2p": 21, "Ba 5d": 2, "Sc 3d": 1, "the rest": 1}, "shares_within_0.3_eV_of_the_conduction_band_bottom_percent": {"Np 5f": 80, "O 2p": 13, "Sc 3d": 3, "Ba 5d": 1, "the rest": 3}, "shares_of_the_highest_filled_state_percent": {"Np 5f": 69, "O 2p": 30, "the rest": 1}, "shares_of_the_lowest_empty_state_percent": {"Np 5f": 85, "O 2p": 6, "Sc 3d": 6, "Ba 5d": 2, "the rest": 1}}, "structure": {"cell": {"a": 8.491}, "sites": [["Ba", "8c", 0.25, 0.25, 0.25], ["Sc", "4a", 0, 0, 0], ["Np", "4b", 0.5, 0.5, 0.5], ["O", "24e", 0.2483, 0, 0]], "relaxed_in": "r²SCAN+U (U = 1 eV on Np)", "starting_structure": "a guess, made by putting other elements into another crystal's structure, and relaxing or resizing it with learned potentials"}, "ground_state": {"method": "r²SCAN+U", "program": "dft", "energy_above_hull_meV_per_atom": 0, "magnetic_order": "antiferromagnetic"}, "notes_on_the_results": {"notes": ["The highest energy at which Ba 5p holds most of the states is −12.08 eV, and the next band begins 6.90 eV above that.", "The remaining notes are on the crystal's structure and ground state.", "An order of the f orbitals strains the crystal by up to 0.4% and shifts atoms by up to 0.01 Å, which is averaged out in the structure that is given.", "The electrons with a U may settle in several states, and this is the lowest that a search found in this cell."]}, "run_times": {"this_property": ["r²SCAN+U single point with density of states, 2 runs (20 atoms, 5×5×5 k-mesh, 11×11×11 k-mesh for the density of states, spin-polarised): 1.7 to 2.1 min each on 16 vCPUs (Intel Xeon).", "Of these, the runs added for the analysis of the shells (methods run: r²SCAN+U) used 34 vCPU-minutes.", "Of these, the runs added for the analysis of the band edges (methods run: r²SCAN+U) used 27 vCPU-minutes.", "A calculation may also rest on runs that weren't added for it."]}}